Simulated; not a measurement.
{"formula": "Pd6Ag2Au", "space_group": "Fmmm", "property": "relaxed structure and formation energy", "method": {"name": "r²SCAN", "program": "dft", "known_error": "On alloys and other crystals with few anions or none in our tests, it missed measured formation enthalpies by 0.05 eV per atom and volumes by 1.5% on average. Its competing phases and elements may have used any of our builds. Put on one zero, their energies agreed within 0.13 meV per atom in nine of ten, but about one magnetic run in fifty ended in another state."}, "notes": ["A learned potential took the relaxation's first steps, and DFT finished it. No distortion of lower symmetry was looked for, except any that an order of spins or orbitals brings, so the crystal may be unstable against one.", "The values with spin–orbit coupling rest on a further run, with no atom moved. All the others leave it out.", "The hull is built from a list of measured and predicted phases of these elements, in the same method. Most of those were relaxed by a learned potential and then loosely by DFT, which in a few left the potential's cell as it was.", "In our tests the cohesive energies of 22 transition metals missed by 0.4 eV per atom on average, and a compound carries its elements' errors in proportion.", "The states at the Fermi level are averaged over about 0.1 eV.", "A label such as Pd1 counts that element's sites, in the structure's order.", "The formation energy is relative to fcc Pd (ferromagnetic in r²SCAN, unlike the real metal; the moments lower that metal by about 10 meV per Pd atom), fcc Ag and fcc Au.", "Our list of phases has no other structure of this formula, so none was compared."], "values": {"formation_energy_eV_per_atom": -0.051, "energy_above_hull_meV_per_atom": 12, "cohesive_energy_eV_per_atom": 3.8, "band_gap_eV": 0.0, "states_at_fermi_level_per_eV_per_atom": 0.95, "unenhanced_sommerfeld_coefficient_mJ_per_K2_per_mol_of_atoms": 2.23, "density_g_per_cm3": 12.38, "volume_Å3_per_atom": 15.67, "magnetic_order": "none", "formation_energy_with_spin_orbit_eV_per_atom": -0.054, "band_gap_with_spin_orbit_eV": 0.0, "states_at_fermi_level_with_spin_orbit_per_eV_per_atom": 0.93, "dimensions_of_bonding": 3, "is_polar": false, "nearest_neighbours_Å": {"Pd–Pd": 2.77, "Ag–Ag": 2.78, "Ag–Au": 2.8}, "neighbours": {"Pd1": "8 Pd (2 at 2.77, 2 at 2.78 and 4 at 2.79 Å), 2 Au at 2.84 Å and 2 Ag at 2.84 Å [cuboctahedron]", "Pd2": "8 Pd (4 at 2.77 and 4 at 2.79 Å), 3 Ag (1 at 2.83 and 2 at 2.84 Å) and 1 Au at 2.84 Å [cuboctahedron]", "Ag": "2 Ag at 2.78 Å, 2 Au at 2.80 Å and 8 Pd (2 at 2.83 and 6 at 2.84 Å) [cuboctahedron]", "Au": "4 Ag at 2.80 Å and 8 Pd at 2.84 Å [cuboctahedron]"}, "shortest_distances_of_other_pairs_Å": {"Au–Au": 3.95}, "lowest_mixture_of_other_formulas": [{"formula": "Pd2AgAu", "space_group": "Imma", "share_of_atoms": 0.444, "formation_energy_eV_per_atom": -0.104, "structure_is_by_analogy": true}, {"formula": "Pd", "share_of_atoms": 0.333}, {"formula": "PdAg", "space_group": "R-3m", "share_of_atoms": 0.222, "formation_energy_eV_per_atom": -0.076, "structure_is_from": "the Materials Project"}], "energy_above_that_mixture_meV_per_atom": 12}, "structure": {"cell": {"a": 3.948, "b": 11.844, "c": 12.063}, "sites": [["Pd", "8i", 0, 0, 0.3309], ["Pd", "16m", 0, 0.1668, 0.1694], ["Ag", "8h", 0, 0.3326, 0], ["Au", "4a", 0, 0, 0]], "relaxed_in": "r²SCAN", "before_relaxation": {"source": "a calculated one from the Alexandria database", "space_group": "Fmmm", "cell": {"a": 4.002, "b": 11.954, "c": 12.169}, "sites": [["Pd", "8i", 0, 0, 0.3305], ["Pd", "16m", 0, 0.1668, 0.1697], ["Ag", "8h", 0, 0.3328, 0], ["Au", "4a", 0, 0, 0]]}}, "notes_on_the_results": {"notes": ["No lower state came from starting with parallel or opposed spins. The first, coarse run had moments, which died in the relaxation."]}, "run_times": {"relaxation_and_ground_state": ["The learned potential PET-MAD, first guess at the structure, which DFT may not use (9 atoms): 17 s on 4 vCPUs (AMD EPYC).", "r²SCAN single point, 12 runs (9 atoms): from 11 s (225 k-points, light settings) to 29 s (225 k-points, spin-polarised, light settings) on 4 vCPUs (AMD EPYC), summing to 4.1 min.", "r²SCAN single point (18 atoms, 160 k-points, spin-polarised, light settings): 21 s on 16 vCPUs (AMD EPYC).", "r²SCAN relaxation, 2 runs (9 atoms, 375 k-points, spin-polarised, 5 steps): 17 to 19 s each on 16 vCPUs (AMD EPYC).", "r²SCAN single point with band energies (9 atoms, 375 k-points, bands at 259 k-points): 14 s on 16 vCPUs (AMD EPYC).", "r²SCAN single point with density of states (9 atoms, 192 k-points, 1,536-point k-mesh for the density of states): 11 s on 16 vCPUs (AMD EPYC).", "r²SCAN+SOC single point with density of states (9 atoms, 192 k-points, 1,536-point k-mesh for the density of states): 40 s on 16 vCPUs (AMD EPYC).", "Together these used 50 vCPU-minutes."]}}